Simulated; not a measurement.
{"formula": "Rb2PtAs2", "space_group": "Cmcm", "property": "orbital make-up of the electronic states", "method": {"name": "r²SCAN+rVV10, with Löwdin's projections of the states", "program": "our DFT code", "known_error": "In our tests on 61 crystals, our DFT code and VASP agreed within 0.05 eV on a centre and 1 point on a share nine times in ten, but another choice of orbitals often changes a share by 10 to 60% of itself, and typically moves a centre by 0.1 eV, or by 0.3 for an early metal's d and 0.7 for a metal's p."}, "notes": ["Our DFT code projects the states on free atoms' orbitals, made orthogonal by Löwdin's method, and our own script averages over energy, so counts and shares are approximate.", "A shell's centre is the mean energy of the middle 80% of its filled states, over all its element's atoms, and its marks are the means around their 10% and 90% points. Its count includes its share of the bonds, so a formally empty shell has one too.", "Energies are from the valence-band top, and states are counted down to −12 eV, or −17 for Rb 4p, As 4s and As 4p. A shell may have gaps between its marks, so its centre is a mean and needn't be a level. Weight in a distant band can pull a mark far out, and the centre too.", "The shares of the highest filled and the lowest empty state are means over any states that are degenerate with them. Those within 0.3 eV can differ, since a flatter band nearby can outweigh that state.", "The rest of the states lies in shells that aren't named, such as most elements' outer s, or in no orbital, as between the atoms. Most metals' empty p shells aren't projected on, so their neighbours' counts and shares take in part of that weight.", "These states are calculated without spin–orbit coupling, which would split Pt 5d and Rb 4p."], "caution": "The crystal's structure or ground state is in some doubt; see the notes after the results.", "values": {"filled_shells": {"Rb 4p": {"electrons_per_atom": 6.0, "centre_eV": -12.5, "lower_mark_eV": -12.9, "upper_mark_eV": -12.2}, "Pt 5d": {"electrons_per_atom": 9.0, "centre_eV": -2.85, "lower_mark_eV": -4.8, "upper_mark_eV": -1.1}, "As 4s": {"electrons_per_atom": 1.7, "centre_eV": -10.96, "lower_mark_eV": -13.5, "upper_mark_eV": -6.6}, "As 4p": {"electrons_per_atom": 3.9, "centre_eV": -3.05, "lower_mark_eV": -6.5, "upper_mark_eV": -0.9}}, "shares_within_0.3_eV_of_the_valence_band_top_percent": {"Pt 5d": 73, "As 4p": 17, "the rest": 10}, "shares_within_0.3_eV_of_the_conduction_band_bottom_percent": {"As 4p": 70, "Pt 5d": 7, "As 4s": 3, "the rest": 19}, "shares_of_the_highest_filled_state_percent": {"Pt 5d": 76, "As 4p": 17, "the rest": 7}, "shares_of_the_lowest_empty_state_percent": {"As 4p": 48, "As 4s": 17, "Pt 5d": 1, "the rest": 34}}, "structure": {"cell": {"a": 6.592, "b": 14.595, "c": 6.214}, "sites": [["Rb", "4c", 0, 0.2048, 0.25], ["Rb", "4c", 0, 0.5848, 0.25], ["Pt", "4a", 0, 0, 0], ["As", "8g", 0.1837, 0.8937, 0.25]], "relaxed_in": "r²SCAN+rVV10", "starting_structure": "a calculated one from the Materials Project"}, "ground_state": {"method": "r²SCAN+rVV10", "program": "our DFT code", "energy_above_hull_meV_per_atom": 0, "magnetic_order": "none"}, "notes_on_the_results": {"notes": ["The highest energy at which Rb 4p holds most of the states is −12.03 eV, and the next band begins 1.95 eV above that.", "The remaining notes are on the crystal's structure and ground state.", "An estimate puts this formula's other structure higher. It rests on a stored DFT result in our DFT code's r²SCAN, shifted by a fit to the scale of our DFT code's r²SCAN+rVV10. Only the shift depends on a structure that a learned potential relaxed.", "At its size, the gap in r²SCAN+rVV10 is typically 20 to 40% too narrow, by our tests, and can be under half the real one."]}, "run_times": {"this_property": ["Our DFT code, r²SCAN+rVV10 single point with density of states (10 atoms, 5×5×5 k-mesh, 9×9×9 k-mesh for the density of states): 23 s on 16 vCPUs (AMD EPYC)."]}}